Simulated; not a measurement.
{"formula": "TlPbSeI", "space_group": "R3m", "property": "refractive index and optical absorption", "method": {"name": "r²SCAN+rVV10 by independent particles, moved to HSE06's gap, without excitons, local fields, phonons or spin–orbit coupling", "program": "dft", "known_error": "In our tests on 54 crystals with direct gaps over 1.2 eV, it missed the refractive index measured below the gap by 3% on average, while Abbe numbers were about a quarter too high, and absorption near the edge was often only half the measured."}, "notes": ["If p, d or f levels of Tl, Pb and I form a band edge, spin–orbit coupling mixes them, which can shrink the spread between polarisations.", "The onsets share the error of HSE06's gap. In our tests on ten halides of Tl or Pb, HSE06 without spin–orbit coupling missed the measured gap by 0.3 eV on average, either way.", "In our tests on five halides of Tl or Pb, HSE06's gap with the coupling was 0.4 to 1.0 eV narrower than the measured one.", "The remaining notes are on the crystal's structure and ground state.", "Without spin–orbit coupling, the gap in r²SCAN+rVV10 of a compound of Pb, Bi or Po can be far wider than the real one, as it is in PbTe and Bi₂Te₃.", "With spin–orbit coupling a gap in r²SCAN+rVV10 is usually too narrow, so it needn't be nearer the real one than the gap without."], "caution": "Some of these results are doubtful; see the notes after them.", "values": {"refractive_index_at_long_wavelengths": 2.97, "electronic_permittivity": 8.83, "refractive_index_at_589_nm": 3.56, "refractive_index_at_589_nm_by_polarisation": {"across c": 3.43, "along c": 3.81}, "birefringence_at_long_wavelengths": 0.146, "birefringence_at_589_nm": 0.377, "abbe_number": null, "onset_of_direct_absorption_at_1_per_μm_eV": 1.95, "onset_above_band_gap_eV": 0.64, "onset_of_direct_absorption_at_10_per_μm_eV": 2.56, "direct_absorption_at_589_nm_per_μm": 5.0, "efficiency_of_an_ideal_solar_cell_0.5_μm_thick_by_direct_absorption_percent": 17.7}, "structure": {"cell": {"a": 4.413, "c": 24.715}, "sites": [["Tl", "3a", 0, 0, 0], ["Pb", "3a", 0, 0, 0.1916], ["Se", "3a", 0, 0, 0.5869], ["I", "3a", 0, 0, 0.7675]], "relaxed_in": "r²SCAN+rVV10", "starting_structure": "a calculated one from the Alexandria database"}, "ground_state": {"method": "r²SCAN+rVV10", "program": "dft", "energy_above_hull_meV_per_atom": 54, "magnetic_order": "none"}, "notes_on_the_results": {"notes": ["Every transition is moved up by 0.18 eV, which makes the least direct gap 1.58 eV, as in HSE06. The band gap in HSE06 is 1.30 eV, and without phonons nothing is absorbed between the two.", "The transition across r²SCAN+rVV10's least direct gap, at Γ, is allowed: its Kane energy 2|p|²/m is 1.19 eV, as a mean over polarisations (0.00 across c and 3.6 along c).", "Direct absorption that is under 1 per μm, but can still matter in a thick piece, begins at the least direct gap of 1.58 eV.", "Some polarisation reaches 1 per μm at 1.69 eV, and at 1.96 eV all of them do, a spread of 0.27 eV. By axis, it is first reached at 1.96 eV across c and 1.69 eV along c.", "Up to 9 eV, the mean ε₂, smoothed by 0.1 eV, has peaks of 23 at 3.9 eV and 3.6 at 7.6 eV.", "Light of 589 nm lies above the direct gap, so the index there is the real part of a complex one, which we haven't tested and which can change fast with the wavelength. The mean index rises by 0.2903 from 656 to 486 nm, for an Abbe number of 8.8, which doesn't count, since the crystal absorbs at or near those wavelengths.", "Sunlight (AM1.5G) offers 35.7 mA/cm² above the band gap of 1.30 eV, of which a film 500 nm thick on a mirror, with no reflection at its front, absorbs 19.4 by direct transitions. With only the radiative loss of a perfect absorber with that gap, a film's efficiency would be 17.7%.", "Spin–orbit coupling, which is left out, narrows the least direct gap by 0.52 eV, and may move the onsets by as much. The absorption at 589 nm could then be much stronger. A solar cell's efficiency could be far from this one."]}, "run_times": {"this_property": ["HSE06 single point with band energies (4 atoms, 108 k-points, bands at 3 k-points): 24 s on 16 vCPUs (Intel Xeon).", "r²SCAN+rVV10 single point with independent-particle optics (4 atoms, 196 k-points, 55 bands, k·p interpolation between the k-points): 32 s on 4 vCPUs (Intel Xeon).", "r²SCAN+rVV10 single point with independent-particle optics (4 atoms, 196 k-points, 1 k-point for the optics, 8 empty bands): 25 s on 4 vCPUs (Intel Xeon).", "Together these used 10 vCPU-minutes."]}}